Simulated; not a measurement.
{"material": "amorphous Ge₂₇Te₃₁S₂₂Se₂₀", "family": "selector and phase-change alloys", "design": {"base": "Ge", "second": "Te", "second_percent": 31, "third": "S", "third_percent": 22, "fourth": "Se", "fourth_percent": 20}, "nominal_atomic_percent": {"Ge": 27.0, "S": 22.0, "Se": 20.0, "Te": 31.0}, "method": "One cell of this glass, which learned potentials quenched from the melt and DFT then relaxed. One cell's values scatter about the glass's. The melts were cooled under a load, which was chosen to bring six trial glasses near their measured densities. So fast a quench leaves more disorder than a real glass has, and the composition may really crystallise or unmix. VASP then calculated the cells in r²SCAN+rVV10 at one k-point, without spin. A cell counts as relaxed if no force is over 0.15 eV/Å. A learned potential proposes how the ions follow a strain or a field, and directions in which it slides are pinned. That can leave one cell's modulus a fifth too high. The moduli are Voigt's averages, an upper bound. Neighbours are counted within 0.4 Å of the sum of their covalent radii but not across four-membered rings, and their means are over the atoms. The mean bond length averages each kind of bond's median. The formation energy is from the elements' crystals and molecules, whose runs had their own cutoff and k-meshes, with no correction. The electrons' responses are plain r²SCAN's. The spectrum is of independent electrons on a finer mesh, with the empty bands raised by HSE06's shift. Tauc's line is fitted where α is 100,000 to 400,000 per cm. The index is at 1550 nm, from that spectrum alone. The index leaves out the defects' absorption, below the Tauc gap or under 0.25 eV in r²SCAN. A nearly gapless cell's index can be a fifth from the others'.", "check_against_measurements": {"summary": "Against measurements on chalcogenide films and glasses, this method's mean error, and its root-mean-square error in a change, were: density 3% low and 4% (32 cases, and 1 with no value); Young's modulus 14% low and 20% (32 cases); index 7% high and 11% (18 cases); dielectric constant κ 4% high and 24% (8 cases, and 2 with no value); Tauc gap 22% low and 29% (27 cases). Over amorphous materials of all sorts, they were 1% high and 2% for 50 bond lengths, and 1% high and 13% for 53 coordination numbers. Between like materials the Tauc gap did no better than predicting no change. There were too few cases to judge dielectric constant κ. No formation energy or thermal conductivity was compared.", "properties": {"density": {"bar": "met", "least_change_taken_as_resolved": "10%"}, "Young's modulus": {"bar": "missed, with an error in a change of 20%, against a bar of 13% and 44% for predicting no change", "least_change_taken_as_resolved": "22%"}, "refractive index": {"bar": "missed, with an error in a change of 11%, against a bar of 3.5% and 22% for predicting no change", "least_change_taken_as_resolved": "13%"}, "mean bond length": {"bar": "missed, with an error in a change of 2.7% among films, against a bar of 2% and 22% for predicting no change", "least_change_taken_as_resolved": "4%"}, "mean coordination number": {"bar": "missed, with an error in a change of 13% (15% among films), against a bar of 10% and 69% for predicting no change", "least_change_taken_as_resolved": "17%"}}, "failed": {"Tauc gap, between like materials": "an error in a change of 29%, against a bar of 9% and 24% for predicting no change"}}, "atoms_in_the_cell": {"Ge": 27, "S": 22, "Se": 20, "Te": 31}, "density_g_per_cm3": 4.301, "youngs_modulus_gpa": 17.245, "mean_coordination": 2.56, "mean_bond_length_angstrom": 2.44, "formation_energy_ev_per_atom": -0.121, "static_dielectric_constant": 11.353, "refractive_index": 2.891, "tauc_gap_ev": 1.105, "bulk_modulus_gpa": 13.716, "shear_modulus_gpa": 6.682, "electronic_dielectric_constant": 7.972, "hse06_gap_between_levels_at_gamma_ev": 1.292, "failures": [], "structure_from_the_learned_potential": {"cubic_cell_side_angstrom": 14.579, "positions_angstrom": {"Ge": [[10.868, 5.294, 12.235], [6.144, 3.259, 9.303], [13.361, 10.334, 8.149], [6.895, 9.672, 7.732], [4.309, 11.791, 9.048], [10.264, 1.379, 4.959], [1.501, 4.126, 7.684], [8.698, 8.247, 13.554], [9.602, 4.082, 9.043], [1.027, 9.675, 13.608], [14.575, 12.674, 0.459], [5.469, 12.646, 2.978], [1.573, 2.252, 10.511], [7.315, 6.028, 7.512], [7.994, 4.939, 14.139], [3.169, 11.739, 5.537], [1.28, 9.961, 8.331], [4.628, 4.421, 6.185], [2.469, 14.238, 3.141], [12.873, 4.338, 3.656], [1.872, 2.983, 4.486], [13.199, 3.738, 9.404], [3.64, 12.584, 13.684], [1.688, 4.009, 13.99], [4.488, 4.793, 0.238], [4.405, 0.235, 11.104], [7.969, 11.072, 5.214]], "S": [[7.357, 12.943, 4.131], [3.026, 3.328, 1.052], [4.014, 11.07, 3.531], [5.332, 2.606, 7.319], [1.575, 2.186, 6.549], [9.005, 4.666, 7.0], [4.63, 0.135, 3.213], [6.088, 6.023, 5.659], [11.322, 2.717, 8.882], [9.61, 3.685, 13.173], [1.206, 1.483, 2.946], [2.184, 13.113, 1.142], [2.398, 4.15, 9.752], [2.315, 9.812, 6.289], [0.493, 11.792, 13.057], [14.318, 1.805, 9.342], [5.552, 12.95, 10.561], [8.206, 2.529, 9.762], [2.869, 5.661, 6.816], [14.037, 5.001, 7.74], [3.956, 0.206, 13.273], [1.597, 13.236, 4.926]], "Se": [[9.921, 10.009, 4.299], [7.223, 14.48, 0.107], [1.999, 11.843, 9.573], [6.183, 9.531, 5.475], [0.592, 4.933, 4.083], [5.131, 9.569, 9.31], [3.214, 5.464, 12.899], [5.291, 2.405, 11.335], [4.729, 12.84, 6.955], [8.5, 7.982, 7.982], [4.152, 3.496, 4.072], [7.177, 6.632, 12.711], [5.021, 6.503, 1.78], [1.084, 2.014, 12.81], [6.298, 3.338, 14.455], [12.214, 2.755, 5.321], [14.438, 5.266, 0.338], [5.977, 5.599, 9.427], [9.935, 6.1, 10.222], [2.624, 0.364, 9.598]], "Te": [[8.489, 11.704, 7.681], [8.707, 5.653, 1.98], [1.969, 7.828, 9.694], [10.086, 0.029, 7.199], [6.143, 12.168, 0.452], [12.415, 11.807, 10.035], [8.02, 2.443, 4.298], [12.229, 8.05, 7.911], [11.726, 6.735, 3.773], [10.072, 13.909, 11.807], [12.535, 3.68, 1.142], [12.617, 0.385, 11.968], [13.093, 0.208, 0.206], [2.642, 7.586, 1.703], [10.439, 13.935, 3.279], [13.316, 4.612, 11.812], [13.142, 14.175, 3.274], [11.752, 9.635, 11.678], [9.76, 14.173, 0.033], [3.509, 9.325, 14.294], [0.124, 8.121, 11.686], [12.782, 14.057, 7.214], [7.647, 8.667, 1.348], [11.12, 7.263, 13.902], [9.034, 10.462, 12.264], [13.002, 11.635, 5.951], [9.794, 10.385, 1.805], [13.49, 8.017, 5.433], [9.392, 2.892, 1.963], [13.587, 11.245, 2.349], [14.217, 8.751, 1.005]]}}, "structure_relaxed_by_dft": {"cubic_cell_side_angstrom": 14.684, "positions_angstrom": {"Ge": [[10.873, 5.294, 12.357], [6.203, 3.245, 9.368], [13.431, 10.414, 8.202], [6.973, 9.822, 7.747], [4.304, 11.895, 9.077], [10.523, 1.366, 5.092], [1.542, 4.148, 7.79], [8.767, 8.26, 13.662], [9.65, 4.111, 9.099], [1.006, 9.725, 13.683], [14.578, 12.757, 0.433], [5.482, 12.713, 2.998], [1.55, 2.274, 10.63], [7.346, 6.107, 7.628], [8.071, 4.921, 14.312], [3.166, 11.819, 5.565], [1.247, 10.035, 8.379], [4.662, 4.468, 6.265], [2.487, 14.335, 3.116], [13.044, 4.341, 3.709], [1.911, 3.005, 4.547], [13.282, 3.858, 9.48], [3.552, 12.681, 13.807], [1.743, 4.026, 14.097], [4.561, 4.826, 0.249], [4.382, 0.232, 11.198], [8.091, 11.222, 5.195]], "S": [[7.419, 13.057, 4.067], [3.091, 3.342, 1.056], [4.034, 11.129, 3.574], [5.389, 2.638, 7.363], [1.609, 2.217, 6.624], [9.046, 4.767, 7.069], [4.656, 0.114, 3.161], [6.105, 6.111, 5.77], [11.423, 2.809, 8.88], [9.649, 3.652, 13.279], [1.236, 1.501, 3.004], [2.116, 13.19, 1.156], [2.457, 4.134, 9.851], [2.318, 9.894, 6.337], [0.452, 11.85, 13.152], [14.38, 1.897, 9.451], [5.536, 13.068, 10.595], [8.28, 2.49, 9.752], [2.909, 5.695, 6.932], [14.216, 5.113, 7.86], [3.93, 0.219, 13.374], [1.623, 13.344, 4.92]], "Se": [[10.043, 10.164, 4.268], [7.05, 14.552, 14.645], [2.004, 11.891, 9.648], [6.342, 9.635, 5.467], [0.649, 4.961, 4.102], [5.189, 9.696, 9.298], [3.289, 5.46, 12.993], [5.349, 2.379, 11.407], [4.701, 12.958, 6.984], [8.499, 8.08, 8.148], [4.188, 3.561, 4.136], [7.231, 6.601, 12.87], [5.034, 6.584, 1.754], [1.025, 2.06, 12.923], [6.372, 3.328, 0.001], [12.522, 2.698, 5.379], [14.59, 5.311, 0.304], [6.049, 5.584, 9.551], [9.953, 6.102, 10.331], [2.579, 0.368, 9.719]], "Te": [[8.591, 11.848, 7.696], [8.86, 5.663, 2.012], [2.003, 7.899, 9.708], [10.367, 14.639, 7.309], [6.066, 12.182, 0.464], [12.477, 11.879, 10.093], [8.258, 2.425, 4.402], [12.328, 8.098, 8.044], [11.872, 6.714, 3.862], [10.007, 13.954, 11.794], [12.717, 3.741, 1.17], [12.426, 0.609, 12.08], [13.055, 0.183, 0.083], [2.639, 7.628, 1.657], [10.558, 14.204, 3.252], [13.351, 4.7, 11.911], [13.291, 14.127, 3.305], [11.839, 9.611, 11.669], [9.567, 14.332, 14.558], [3.499, 9.493, 14.461], [0.169, 8.16, 11.715], [13.079, 14.07, 7.383], [7.695, 8.785, 1.319], [11.183, 7.264, 14.016], [9.171, 10.457, 12.34], [13.233, 11.73, 5.975], [9.809, 10.546, 1.781], [13.596, 8.025, 5.537], [9.556, 2.915, 2.02], [13.582, 11.298, 2.31], [14.28, 8.771, 0.94]]}}, "run_times": ["melt and quench on a learned NEP in LAMMPS, and an anneal on PET-MAD-S 1.6, 6 runs (100 atoms): 1,038 to 1,244 s each on 4 vCPUs (AMD EPYC).", "r²SCAN+rVV10 relaxation in VASP, 6 runs (100 atoms): 604 to 2,771 s each on 16 vCPUs (AMD EPYC).", "r²SCAN response to a field in VASP, 4 runs (100 atoms): 2,696 to 3,938 s each on 16 vCPUs (AMD EPYC).", "r²SCAN+rVV10 force constants in VASP, 4 runs (100 atoms): 595 to 1,125 s each on 16 vCPUs (AMD EPYC).", "r²SCAN+rVV10 elastic constants in VASP, 6 runs (100 atoms): 1,113 to 2,693 s each on 16 vCPUs (AMD EPYC, Intel Xeon).", "HSE06 levels in VASP, 4 runs (100 atoms): 239 to 265 s each on 16 vCPUs (AMD EPYC).", "r²SCAN optical spectrum in VASP, 4 runs (100 atoms): 771 to 1,300 s each on 16 vCPUs (AMD EPYC)."]}